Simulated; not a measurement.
{"formula": "AuAl2", "space_group": "Fm-3m", "property": "barrier to an atom's migration", "of": {"atom": "Al", "mechanism": "vacancy", "path": "the easiest"}, "method": {"name": "r²SCAN in a supercell, on paths from nudged elastic bands in the learned potential PET-MAD", "program": "The DFT code, with UPET 0.3.1 and ASE 3.30 for the paths", "known_error": "For vacancies in eight pure metals in our tests, plain r²SCAN missed measured barriers by 0.12 eV on average."}, "notes": ["The barrier is the least energy, above the lowest form of one isolated vacancy, at which the hops that were found join into an endless path. The energy to make the vacancy, its binding to other defects, and zero-point motion are left out.", "The supercell has 48 atoms and repeats every 10.4 Å, with the crystal's lattice held. The vacancy is neutral, since the crystal is a metal.", "The potential's own values, the neighbours at the saddle and the size corrections come from structures that the learned potential PET-MAD relaxed and DFT didn't. The potential was trained on r²SCAN.", "For the vacancy and the saddle, DFT's energy is that of a structure which the potential relaxed and DFT didn't, since DFT's forces on it were already small. Only hops between Al's own sites were tried, though in an alloy a path through another element's may be lower.", "Each energy has its own size correction, for the strain between the defect and its periodic copies, which the potential finds in a cell of 192 atoms.", "The search follows a limited number of forms and hops, and can miss a lower path.", "Fixed settings of the search for hops, unless a run says otherwise: BFGS relaxes the defect's forms to 0.015 eV/Å or for 150 steps, whichever comes first. A band starts with 5 to 9 images between its ends, and has springs of 1 eV/Å² and the improved tangent. FIRE moves it to 0.3 eV/Å or for 25 steps, and then, with its top image climbing and looser limits for the others, to 0.04 eV/Å or for 80 steps. A band that passes a resting place is split there. A top image that hasn't settled is then moved on its own, by BFGS. A hop is given up if its ends relax to other places, if over 0.12 eV/Å is left on its top image, or if an atom jumps over 2.2 Å between images. In a larger cell BFGS relaxes each form and saddle to 0.01 eV/Å or for 110 steps, with a saddle kept from moving along its band. Any band still running 120 minutes into the search is stopped, and so is any relaxation at 180 minutes.", "Fixed settings of DFT's correction of a hop: it takes up to 10 quasi-Newton steps, which start from the potential's force constants and move no atom over 0.2 Å. They end once the next is predicted to change the energy by under 0.02 eV, or 0.06 after the last that is allowed, and that change is added. A saddle whose first forces reach 0.15 eV/Å (rms) is also tested by a step off it.", "The values leave out spin–orbit coupling."], "values": {"barrier_eV": 1.07, "path_crosses_the_crystal": "in all three directions", "hops_calculated_in_DFT": [{"between": "two Al sites", "length_Å": 3.0, "direction": "along ⟨100⟩", "saddle_above_the_lowest_form_eV": 1.07}], "neighbours_of_the_moving_atom": {"at_the_limiting_saddle": "2 Au at 2.39 Å and 8 Al at 3.31 to 3.34 Å", "nearest_other_atom_there": "Au at 3.67 Å", "nearest_Au_there_had_they_not_moved": "2.13 Å", "nearest_Au_when_it_is_on_its_lattice_site": "4 at 2.60 Å"}, "size_correction_in_the_barrier_eV": 0.0, "by_the_learned_potential_alone": {"barrier_eV": 0.99, "energies_along_the_limiting_hop_without_size_correction_eV": [0.0, 0.24, 0.72, 0.99, 0.74, 0.26, 0.0], "limiting_hop_bows_by_Å": 0.0}}, "structure": {"cell": {"a": 6.01}, "sites": [["Au", "4a", 0, 0, 0], ["Al", "8c", 0.25, 0.25, 0.25]], "relaxed_in": "r²SCAN", "starting_structure": "a measured one from the Crystallography Open Database"}, "ground_state": {"method": "r²SCAN", "program": "dft", "energy_above_hull_meV_per_atom": 0, "magnetic_order": "none"}, "notes_on_the_results": {"notes": ["On the potential's vacancy and saddle, r²SCAN found forces of 0.05 eV/Å (rms), so small that the energy to be gained by relaxing was only estimated.", "In the supercell the potential has 0.99 eV for the saddle that limits its own easiest path, and on the same structures, with no atom moved, a second potential, PET-OMat, has 1.02 eV."]}, "run_times": {"this_property": ["The learned potential PET-MAD, relaxations and nudged elastic bands for a vacancy's hops (47 atoms, at least 2 paths, minima and saddles relaxed again with 191 atoms): 88 s on 16 vCPUs (AMD EPYC).", "The learned potential PET-MAD, finite-difference Hessian to precondition DFT's steps, 2 runs (47 atoms): 37 to 46 s each on 4 vCPUs (AMD EPYC).", "r²SCAN single point, 2 runs (47 atoms, 4×4×4 k-mesh): 13 to 35 s each on 16 vCPUs (AMD EPYC).", "Together these used 42 vCPU-minutes."]}}